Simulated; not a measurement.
{"property": "adsorption energy", "adsorbate": "iPrOH", "adsorbate_name": "isopropanol", "adsorbate_formula": "C3H8O", "surface": "bare α-MoO₃(010)", "series": ["Adsorption of water and the alcohols, ROH, on bare α-MoO₃(010), changing the group R", "Adsorption of iPrOH on bare oxides, changing the oxide"], "definition": "The energy of the slab with one adsorbate, less those of the relaxed clean slab and the free adsorbate, so that a negative one means binding. It has no zero-point, thermal or spin–orbit term.", "method": "Plane-wave PAW DFT, with a dipole correction and Gaussian smearing of 0.01 eV, extrapolated to none. r²SCAN+rVV10 relaxed the slabs at a cutoff of 570 eV with a shifted 2×2 mesh. rev-vdW-DF2, RPBE-D3, HSE06-D3 and ωB97M-V are self-consistent single points on those structures, at 510 eV (570 for ωB97M-V). D3 is the dftd3 library's, with zero damping for RPBE and Becke–Johnson damping for HSE06. The free adsorbate is in a box, at Γ, relaxed from a conformer that the learned potential OrbMol chose. The DFT code's cutoffs are the middle of a smooth edge, and its single points have its search for lower electronic states. The slab's runs have no spin, and that with the adsorbate was tested for a magnetic state.", "slab": "The slab was cut from the bulk crystal, with one double layer of octahedra, of which the lower Mo and two in three of their O are held. Its cell has 54 O and 18 Mo, and one adsorbate on one side, which is 0.77 per nm².", "search": "The learned potential PET-MAD with D3 and another learned potential proposed poses from 240 starts and 48 further moves. DFT took a few steps in 10 trials, and went on to relax 4. The search was for the whole molecule, and didn't look for its reactions, whose products may lie much lower. Starts were put in contact, so a barrier may lie between the gas and a structure here.", "known_errors": "Against 25 measured energies of small molecules on bare MgO, TiO₂ and ZnO, r²SCAN+rVV10 passed our check. It missed them by 0.12 eV on average (20% of their mean), always binding too strongly, and changes between like cases by 0.08 eV (23%). The other methods' errors in the energies were 9% in rev-vdW-DF2, 17% in RPBE-D3, 24% in HSE06-D3 and 19% in ωB97M-V. In 76 adsorptions of molecules on silicon and, less often, its oxide and nitride, mostly weak ones, the mean differences from our values corrected to CCSD(T) were 8% (0.05 eV) for r²SCAN+rVV10, 10% for rev-vdW-DF2, 12% for ωB97M-V, 15% for RPBE-D3 and 17% for HSE06-D3. In 70 random cases, two searches that were at least as thorough as this one differed by over 0.05 eV in five (by up to 1.2 eV, or about 50%), and in a sixth only one of them found a minimum with the molecule whole. So a lower structure is missed in a few per cent or more. In 25 cases, 1.3 to 2 times the area moved the energy by 0.02 eV on average (1%), and 0.19 at most. In 27 cases on nine crystalline faces, a slab half as thick again moved it by 0.01 eV on average (1%) and 0.08 at most, but on rutile TiO₂(110) the thickness moved it by up to 0.3 eV (12%).", "notes": ["The face's indices are those of the setting Pbnm. The slab is one sheet, which is too thin for a step that removes Mo."], "adsorption_energy_eV": {"r²SCAN+rVV10": -0.5, "rev-vdW-DF2": -0.36, "RPBE-D3": -0.34, "HSE06-D3": -0.4, "ωB97M-V": -0.48}, "agreement": "The 5 functionals agree on the sign. They span 0.16 eV, or 32% of r²SCAN+rVV10's value.", "log10_of_the_desorption_rate_per_s": {"about": "Only an estimate, which takes the binding energy for the barrier. Its prefactor of 1e16 per second is assumed, and could be off by two or three powers of ten. Each 0.1 eV of error in the energy is about another, and r²SCAN+rVV10 mostly binds too strongly, so the true rate is probably higher, and may lie outside the range. A reaction may come first.", "150 °C": {"r²SCAN+rVV10": 10, "range_over_the_functionals": [10, 12]}, "300 °C": {"r²SCAN+rVV10": 12, "range_over_the_functionals": [12, 13]}}, "in_r²SCAN+rVV10": {"geometry": {"about": "A bond here is a distance within 0.4 Å of the sum of two covalent radii, or 0.3 Å with H.", "binding": "No atom of it is within bonding distance of the surface. It donates 1 hydrogen bond.", "hydrogen_bonds_ang": [{"adsorbate O–H···O": 2.17}], "height_of_its_lowest_O_over_the_outermost_O_ang": 0.65, "its_most_changed_bonds_free_and_adsorbed_ang": {"C–O": [[1.432, 1.442]]}, "largest_move_in_the_slab_but_for_H_ang": {"O": 0.15}, "shortest_distance_to_its_periodic_images_ang": 7.43}, "parts_of_the_energy_eV": {"straining_the_slab": 0.05, "straining_the_adsorbate": 0.02, "joining_the_two_in_those_shapes": -0.57}, "rVV10's_term_within_the_whole_eV": -0.26, "bader_charges_e": {"net_on_the_adsorbate's_atoms": 0.04, "at_its_closest_bonds_before_and_after": {"adsorbate H (which had bonds to 1 O)": [0.55, 0.57], "surface O (which had bonds to 1 Mo)": [-0.71, -0.74]}}, "dipole_of_the_free_adsorbate_debye": 1.6, "shift_of_the_vacuum_level_on_adsorption_eV": -0.47, "other_relaxed_structures": [{"binding": "No atom of it is within bonding distance of the surface, and it has no ordinary hydrogen bond.", "energy_from_the_same_zero_eV": -0.44}], "structure": {"about": "In Å, from the slab's nearest atom, with z along the outward normal.", "cell_ang": [[11.036, 0.0, 0.0], [0.0, 11.71, 0.0], [0.0, 0.0, 27.0]], "adsorbate": ["C 2.08 -3.30 2.67", "C 2.54 -2.04 1.94", "C 2.23 -0.78 2.73", "O 1.93 -1.98 0.64", "H 1.00 -3.26 2.86", "H 2.29 -4.19 2.07", "H 2.59 -3.39 3.63", "H 3.61 -2.10 1.74", "H 2.55 0.10 2.18", "H 1.15 -0.70 2.92", "H 2.73 -0.79 3.70", "H 1.00 -1.76 0.78"], "nearest_atoms_of_the_slab": ["O 0.00 0.00 0.00", "O 3.91 0.04 0.01", "O -0.02 -4.00 -0.01", "O 3.91 -4.01 -0.01", "O 0.08 -2.05 -1.84", "O 3.81 -2.04 -1.85", "Mo 0.09 0.13 -1.66", "Mo 0.09 -3.79 -1.65", "O 1.94 -0.18 -2.15", "Mo 3.79 -3.78 -1.65", "O 1.94 -4.07 -2.16", "Mo 3.79 0.12 -1.65"]}}, "orbital_levels_from_the_vacuum_eV": {"about": "A thin slab's edges differ from a thick crystal's, and may be those of either face. An empty level within 1.2 eV of the vacuum is left out.", "r²SCAN+rVV10": {"clean_slab_over_the_whole_zone": {"highest_filled": -8.9, "lowest_empty": -6.58}, "free_adsorbate": {"highest_filled": -6.49}, "clean_slab_on_the_mesh": {"highest_filled": -9.01, "lowest_empty": -6.4}, "with_the_adsorbate_on_the_mesh": {"highest_filled": -6.87, "lowest_empty": -5.93, "shares_of_those_on_the_adsorbate": [0.96, 0.0]}}, "HSE06": {"clean_slab_over_the_whole_zone": {"highest_filled": -9.62, "lowest_empty": -6.35}, "free_adsorbate": {"highest_filled": -7.42}, "clean_slab_on_the_mesh": {"highest_filled": -9.74, "lowest_empty": -6.15}, "with_the_adsorbate_on_the_mesh": {"highest_filled": -7.71, "lowest_empty": -5.7, "shares_of_those_on_the_adsorbate": [0.96, 0.0]}}}, "runs_below": "They are those on the slab with its adsorbate, and any that ran out of memory. The references' had like inputs, and are left out with their warnings. The first steps were stopped after six on purpose, which the DFT code can call a failure.", "run_times": ["relaxations with a learned potential, and not DFT (84 atoms): 17 s on one shared H100.", "search for poses with the learned potential PET-MAD-S 1.6.0 and D3 (84 atoms): 1,373 s on 16 vCPUs (AMD EPYC).", "r²SCAN+rVV10 first steps from several poses in the DFT code, 3 runs (84 atoms): 519 to 1,414 s each on 8 vCPUs (Intel Xeon).", "r²SCAN+rVV10 relaxation, 4 runs (84 atoms): 137 to 524 s each on 8 vCPUs (AMD EPYC, Intel Xeon).", "r²SCAN+rVV10 single point, 3 runs (84 atoms): 549 to 626 s each on 8 vCPUs (AMD EPYC).", "rev-vdW-DF2 and RPBE single points (84 atoms): 72 s on 8 vCPUs (AMD EPYC).", "HSE06 single point (84 atoms): 921 s on 8 vCPUs (AMD EPYC).", "run in the DFT code that needed more memory: 2,220 s on 8 vCPUs (Intel Xeon).", "ωB97M-V single point (84 atoms): 1,726 s on 16 vCPUs (AMD EPYC)."]}